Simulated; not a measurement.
{"formula": "HgNpGeI6", "space_group": "P312", "property": "refractive index and optical absorption", "method": {"name": "r²SCAN+rVV10 by independent particles, moved to HSE06's gap, without excitons, local fields, phonons or spin–orbit coupling", "program": "dft", "known_error": "We have no test on magnets, and in our tests on 54 other crystals with direct gaps over 1.2 eV, it missed the refractive index measured below the gap by 3% on average."}, "notes": ["Spin–orbit coupling, which is left out, splits a partly filled f shell, and may change the gap and this spectrum markedly.", "The onsets share the error of HSE06's gap. We have no test on such magnets, and in our tests on four magnetic dioxides of actinides HSE06 missed the measured gap by 0.3 eV on average.", "The remaining notes are on the crystal's structure and ground state.", "A partly filled 5f shell has several states in r²SCAN, and a calculation can end in one that is up to 0.1 eV per atom above the lowest, with another gap and another ranking of the magnetic orders.", "The ground state's moments on neptunium are the spins alone, without the orbital moments that spin–orbit coupling brings. The real moments on neptunium, and their order, may be quite different, or they may vanish.", "r²SCAN puts the filled 5f levels of neptunium too high and the empty ones too low, so the real gap may be much wider than r²SCAN's, as it was by 1.5 to 2 eV in our tests of three dioxides.", "r²SCAN+rVV10 can choose the wrong magnetic order, or give one to a crystal that really has none."], "caution": "Some of these results are doubtful; see the notes after them.", "structure": {"cell": {"a": 7.63, "c": 7.777}, "sites": [["Hg", "1a", 0, 0, 0], ["Np", "1d", "1/3", "2/3", 0.5], ["Ge", "1f", "2/3", "1/3", 0.5], ["I", "6l", -0.002, 0.357, 0.7216]], "relaxed_in": "r²SCAN+rVV10", "starting_structure": "a calculated one from the Alexandria database"}, "values": {"refractive_index_at_long_wavelengths": 2.7, "electronic_permittivity": 7.26, "refractive_index_at_589_nm": 2.49, "refractive_index_at_589_nm_by_polarisation": {"across c": 2.56, "along c": 2.35}, "birefringence_at_long_wavelengths": 0.144, "birefringence_at_589_nm": 0.243, "abbe_number": null, "onset_of_direct_absorption_at_1_per_μm_eV": 0.74, "onset_above_band_gap_eV": 0.04, "onset_of_direct_absorption_at_10_per_μm_eV": 1.02, "direct_absorption_at_589_nm_per_μm": 2.7, "efficiency_of_an_ideal_solar_cell_0.5_μm_thick_by_direct_absorption_percent": 19.5}, "ground_state": {"method": "r²SCAN+rVV10", "program": "dft", "energy_above_hull_meV_per_atom": 129, "magnetic_order": "antiferromagnetic"}, "notes_on_the_results": {"notes": ["Every transition is moved up by 0.47 eV, which makes the least direct gap 0.74 eV, as in HSE06. The band gap in HSE06 is 0.70 eV, and without phonons nothing is absorbed between the two.", "The transition across r²SCAN+rVV10's least direct gap is weak: its Kane energy 2|p|²/m is 0.09 eV, as a mean over polarisations (0.00 across c and 0.28 along c). The first transition at that point whose mean Kane energy is 1 eV or more lies 2.29 eV higher.", "Some polarisation reaches 1 per μm at 0.74 eV, and at 0.87 eV all of them do, a spread of 0.12 eV. By axis, it is first reached at 0.83 eV across c and 0.74 eV along c.", "Up to 8 eV, the mean ε₂, smoothed by 0.1 eV, has peaks of 5.5 at 1.1 eV, 7.4 at 3.9 eV and 6.8 at 4.7 eV.", "Light of 589 nm lies above the direct gap, so the index there is the real part of a complex one, which we haven't tested and which can change fast with the wavelength. The mean index rises by 0.1409 from 656 to 486 nm, for an Abbe number of 10.6, which doesn't count, since the crystal absorbs at or near those wavelengths.", "Sunlight (AM1.5G) offers 60.8 mA/cm² above the band gap of 0.70 eV, of which a film 500 nm thick on a mirror, with no reflection at its front, absorbs 50.8. With only the radiative loss of a perfect absorber with that gap, a film's efficiency would be 19.5%. That is as uncertain as the absorption near the edge.", "The shift exceeds the gap that it corrects, so the strength of the absorption near the edge is uncertain. Where that absorption is strong, the index is uncertain too, even at long wavelengths. In a magnet one shift for all transitions is crude, and those within an ion's own shell, which colour many such crystals, are missing. With Np, spin–orbit coupling could lower the edge by anything from almost nothing to about 1.2 eV, and no value from this spectrum is corrected for that. If p, d or f levels of Hg, Np and I form a band edge, spin–orbit coupling mixes them, which can brighten a weak or forbidden transition, though not one that parity forbids, and can shrink the spread between polarisations. r²SCAN+rVV10 misplaces the f levels of Np, so the transitions from or to them are unreliable.", "The order of its spins splits polarisations that the given structure makes alike, so the spread of the onsets is unsure, and the birefringence may owe something to that order.", "The remaining notes are on the crystal's structure and ground state.", "The crystal's relaxation moved far from the starting structure.", "The crystal's strongest bonds, judged by their lengths, formed layers before its relaxation, and now form a three-dimensional network.", "The spins lie 7.6 Å or more apart and hardly couple, so they would be paramagnetic at all but the lowest temperatures.", "The ground state's band edges weren't searched for again with spin–orbit coupling, so its gap with that may be too wide."]}, "run_times": {"this_property": ["HSE06 single point with band energies, 3 runs (18 atoms, 8 k-points, spin-polarised): from 9.8 min to 16 min (both of those: bands at 4 k-points) on 32 vCPUs (Intel Xeon), summing to 37 min.", "PBEsol+U single point, 2 runs (18 atoms, 4 k-points, spin-polarised): 20 s to 2.1 min each on 4 vCPUs (AMD EPYC).", "PBEsol+U search for the lowest filling of the orbitals (18 atoms, 4 k-points, spin-polarised, light settings): 42 s on 4 vCPUs (AMD EPYC).", "r²SCAN+rVV10 single point with independent-particle optics, 2 runs (18 atoms, 90 k-points, spin-polarised): 3.2 min (1 k-point for the optics, 50 empty bands) and 67 min (153 empty bands, k·p interpolation between the k-points) on 16 vCPUs (AMD EPYC).", "Together these used 39 vCPU-hours."]}}